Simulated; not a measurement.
{"formula": "Ga2SbAs", "space_group": "I-42d", "property": "point defect", "of": {"defect": "interstitial Sb"}, "method": {"name": "HSE06 supercell at one k-point, with the atoms held where r²SCAN+rVV10 left them after a search in PBEsol, and corrected for its size", "program": "VASP 6.6.1, with our DFT code for the band gap and the permittivities, our DFT code for the step to the valence-band top, and pydefect 0.10.1 for the correction", "known_error": "This sort of defect wasn't checked systematically, but donors' levels deeper than 0.1 eV were 0.3 eV from measured ones on average, and anion vacancies' 0.5 eV. Any check of this hybrid's levels against measurement, here or in the notes, used r²SCAN's step from the supercell's highest filled level to the valence-band top. None was repeated with the hybrid's own step, which is used here. That step is calculated in our DFT code, and is taken to be the same in VASP."}, "notes": ["Charges from +1 to −3 were calculated, in a supercell of 48 atoms whose images lie 11.0 Å apart. There, at one mean-value k-point, away from Γ, VASP relaxed 45 defect structures with PBEsol, and then, with r²SCAN+rVV10, the best at each charge that the defect held. A relaxation stops, often at its first step in the second functional, once it is predicted to gain under 4 meV more in the first or 8 meV in the second, and that gain is counted. One that runs out of steps may have up to 50 meV left. The size correction (after Kumagai and Oba) uses a static permittivity of 15.0 to 15.2 by axis.", "Only its likeliest places were calculated, so a lower one may have been missed. Only the nearest neighbours are listed, so longer bonds may be left out.", "Each charge's spin was chosen in PBEsol, at a k-point that splits degenerate levels, so a higher one may be the true one.", "The remaining notes are on the crystal's structure and ground state.", "Without spin–orbit coupling, a narrow gap in r²SCAN+rVV10 of a compound of Sb, Te, Hg or Tl can be too wide as well as too narrow.", "With spin–orbit coupling a gap in r²SCAN+rVV10 is usually too narrow, so it needn't be nearer the real one than the gap without."], "values": {"host_band_gap_eV": 1.07, "stable_charges": [1, -1], "transition_levels": [{"charges": "+1/-1", "above_valence_band_eV": 0.72, "below_conduction_band_eV": 0.35}]}, "structure": {"cell": {"a": 5.88, "c": 11.717}, "sites": [["Ga", "8d", 0.2749, 0.25, 0.125], ["Sb", "4a", 0, 0, 0], ["As", "4b", 0, 0, 0.5]], "relaxed_in": "r²SCAN+rVV10", "starting_structure": "a calculated one from the Alexandria database"}, "ground_state": {"method": "r²SCAN+rVV10", "program": "our DFT code", "energy_above_hull_meV_per_atom": 17, "magnetic_order": "none"}, "notes_on_the_results": {"notes": ["VASP then ran HSE06 on six of the defect's structures and on the perfect cell, with the atoms held. Those are the states that were stable in r²SCAN or might become so, and the hybrid hasn't tested any other charge. The valence-band top is the perfect cell's highest level, moved by HSE06's own step from its k-point to the true top, and the gap of 1.1 eV is HSE06's by our DFT code. These values leave out spin–orbit coupling, which narrows the ground state's gap by 0.15 eV. The step from the perfect cell's highest filled level to the valence-band top is 0.28 eV, by two HSE06 runs in our DFT code on r²SCAN+rVV10's structures: the perfect supercell at its one k-point, and the crystal's own cell on a k-mesh. Having only one k-point shifts that level, usually downwards through the exact exchange, and counting the step from it cancels that error.", "As the Fermi level rises through the gap, the defect's charge goes from +1 to −1. (+1/−1) lies 0.72 eV above the valence-band top and 0.35 eV below the conduction-band bottom. It takes more than one electron at once (negative U), and there the charge 0 lies 0.17 eV higher.", "At a charge of −1, it has 4 Ga at 2.56 to 2.61 Å, and one As atom has moved 3.2 Å away from it. At a charge of +1, it has 4 Ga at 2.58 to 2.61 Å, and one As atom has moved 3.8 Å away from it.", "Where this defect's charge is +1 or −1, an atom has left its site, or a carrier lies some way off, so the defect has no clear centre. The size correction's point charge is then put at whichever of several places, among the defect's parts, makes the correction largest. One point charge describes so extended a defect only roughly, so those energies and their levels are less sure.", "At charges of +1, −1 and −3, 15 of the structures began with this Sb exchanged with a nearby As. Low-lying results were relaxed at neighbouring charges too. At least one of those runs didn't settle, or rearranged the whole cell, and is left out. The promising ones were relaxed with r²SCAN+rVV10 too, and were to count only where they lay over 0.05 eV below the best other structure. In VASP's runs with r²SCAN+rVV10, those led to a lower structure than the rest of the search did, by 0.45 eV at +1, 0.13 eV at 0 and 0.31 eV at −1. At +1, 0 and −1 the hybrid was run both on the best of those structures and on the best other one, and took the lower by its own energies. At +1, 0 and −1 this Sb has taken the place of one As, and lies 0.08 to 0.30 Å from that site. So the defect is there really Sb on As's site, with an interstitial As 3.47 to 3.71 Å away. At +1 that As has 1 Ga at 2.34 Å and 2 Sb at 2.59 to 2.62 Å. At 0 that As is bonded to one of the host's As, at 2.42 Å. At −1 that As is bonded to one of the host's As, at 2.38 Å. No barrier between the forms was calculated, so a higher one may persist, with other levels. The distortions that might trap a carrier at +1 were sought only on the Sb and the atoms nearest it, which needn't include the displaced As. Once this Sb has the site of one As, and that atom lies about 4.6 Å away or more, the two are taken as separate defects, and aren't counted here. Those may together cost less."]}, "run_times": {"this_property": ["Our DFT code, r²SCAN single point, 2 runs (8 atoms): 12 s (200 k-points) and 13 s (75 k-points) on 4 vCPUs.", "Our DFT code, r²SCAN single point with band energies, 3 runs (8 atoms): from 8 s (5×5×5 k-mesh, bands at 4 k-points) to 15 s (147 k-points, bands at 3 k-points) on 4 vCPUs (Intel Xeon), summing to 37 s.", "Our DFT code, HSE06 single point with band energies (8 atoms, 75 k-points, bands at 2 k-points): 61 s on 16 vCPUs (AMD EPYC).", "Our DFT code, r²SCAN DFPT Γ-point phonons, permittivity and Born charges with their ground state (8 atoms, 200 k-points, further k-points of its own for the field's response): 78 s on 16 vCPUs (AMD EPYC).", "pydefect, finite-size charge corrections, 53 runs: 1 to 4 s each on 4 vCPUs, summing to 2.4 min.", "Our DFT code, HSE06 single point of the perfect supercell for the step to the valence-band top (48 atoms, 1 k-point): 79 s on 16 vCPUs (Intel Xeon).", "Our DFT code, HSE06 single point with band edges for the step to the valence-band top (8 atoms, 125 k-points): 50 s on 16 vCPUs (Intel Xeon).", "Its runs, timed or not, include those on the perfect crystal, and the semilocal search for the defect's structures."]}}